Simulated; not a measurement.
{"formula": "MgMnP4O12", "space_group": "C2/c", "property": "lattice thermal conductivity", "of": {"temperature_K": 300}, "method": {"name": "the phonons' Boltzmann equation with three-phonon, four-phonon and isotope scattering but none by spins, and wave-like tunnelling between branches, on forces from r²SCAN+U", "program": "The DFT code, and phono3py 4.13, with our own scripts for the force constants, the four-phonon rates and the isotopes' scattering", "known_error": "In our test of r²SCAN near 300 K on 44 crystals that are bonded in three dimensions, it lay typically 13% above single crystals' measured values and 50% above polycrystals', and one in ten was off by a factor of 2. None of those was a metal or a magnet, or held hydrogen. Our first tests had four-phonon rates from the quartic constants alone. With this record's method, on r²SCAN's or r²SCAN+rVV10's forces from the DFT code, 68 crystals' conductivities near 300 K lay a median of 12% above their measured values, and missed them by a factor of 1.3 on average. Most of those have no molecular ion."}, "notes": ["The crystal is taken as perfectly ordered, and any mixing of its elements on one kind of site, as in a solid solution, would usually lower the conductivity, and greatly if their masses differ widely.", "The conductivity is a mean over directions, for the perfect lattice as it is at 0 K, whether or not that survives to this temperature.", "The force constants were fitted to the forces in 70 randomly displaced supercells, with Born charges found by perturbation theory with PBEsol+U, on the crystal as relaxed in that, with a U of 3.9 eV on Mn.", "The forces are those of the antiferromagnetic state that was calculated, at 0 K. Heat that the spins carry is left out, and so is their scattering of phonons. That scattering would lower the lattice's part, above all where the spins are disordered. In our test at 300 K, MnF₂, MnO and MnTe, and NiO and Fe₂O₃ with a U, came out at 0.7 to 1.4 times their measured conductivities, but Cr₂O₃ at 3.4 times.", "The strongest bonds set the cubic forces' share, which says little of a loosely held atom.", "The carriers' medians are weighted by the heat that each mode carries, and that of the free path needn't be the product of the other two. These medians follow whichever modes still carry the heat, so more scattering can raise them.", "Branches are counted from the lowest at each wavevector.", "The phonons' mesh has 150 wavevectors, and a listed mode's share of the heat is that of all its equivalent wavevectors together. The modes nearest Γ also stand for the longer waves that the mesh misses, so their shares, and those of the lowest frequencies, depend on the mesh. The four-phonon rates are sampled at random, so the lifetime and share of a mode that is scattered mostly that way can be far off.", "Tunnelling between branches is in the conductivity, and is left out of the shares of the heat and of the medians.", "An element's sites are numbered in the order in which the structure lists them.", "The heat capacity and the diffusivity too are the vibrations' alone.", "Wavevectors q are in the reciprocal axes of the conventional cell.", "The remaining notes are on the crystal's structure and ground state.", "In our tests on oxides of divalent Mn or Ni, the gap in r²SCAN with a U was mostly too narrow, by up to 1.8 eV.", "r²SCAN+U can choose the wrong magnetic order, or give one to a crystal that really has none."], "structure": {"cell": {"a": 11.94, "b": 8.323, "c": 10.236, "beta": 119.55}, "sites": [["Mg", "4e", 0, 0.546, 0.25], ["Mn", "4c", 0.25, 0.25, 0], ["P", "8f", 0.0098, 0.2404, 0.4796], ["P", "8f", 0.1966, 0.0107, 0.6925], ["O", "8f", 0.0281, 0.378, 0.4025], ["O", "8f", 0.0416, 0.2669, 0.9139], ["O", "8f", 0.0785, 0.1095, 0.1434], ["O", "8f", 0.1433, 0.1463, 0.5652], ["O", "8f", 0.1987, 0.4273, 0.8228], ["O", "8f", 0.2285, 0.077, 0.84]], "relaxed_in": "r²SCAN+U (U = 1.7 eV on Mn)", "starting_structure": "a calculated one from the Materials Project"}, "values": {"conductivity_W_per_m_K": 1.8, "conductivity_by_axis_W_per_m_K": {"a": 1.6, "b": 2.0, "c": 1.7}, "isotopically_pure_conductivity_W_per_m_K": 1.8, "conductivity_in_100_nm_grains_W_per_m_K": 1.6, "conductivity_by_axis_within_one_100_nm_grain_W_per_m_K": {"a": 1.4, "b": 1.8, "c": 1.5}, "frequency_below_which_heat_is_carried_in_100_nm_grains_cm-1": {"50%": 69, "90%": 300}, "percent_of_heat_by_the_lowest_three_branches_in_100_nm_grains": 55, "lattice_thermal_diffusivity_mm2_per_s": 0.83, "isochoric_heat_capacity_MJ_per_m3_K": 2.14, "heat_carriers": {"median_free_path_nm": 8.6, "median_speed_km_per_s": 3.0, "median_lifetime_ps": 3.1, "percent_of_heat_capacity_that_carries_half_the_heat": 0.79}, "frequency_below_which_heat_is_carried_cm-1": {"50%": 60, "90%": 263}, "percent_of_heat_by_frequency_cm-1": {"0 to 50": 35, "50 to 100": 30, "100 to 150": 14, "150 to 200": 8, "200 to 250": 3, "250 to 300": 2, "300 to 350": 2, "350 to 400": 1, "400 to 450": 0, "450 to 500": 0, "over 500": 5}, "percent_of_heat_by_branch": {"1": 22, "2": 25, "3": 14, "4": 1, "5": 1, "6": 1, "7 to 108": 36}, "modes_that_carry_the_most_heat": [{"branch": 3, "at": "q = (0, 1/5, 0)", "equivalent_wavevectors": 2, "frequency_cm-1": 53, "speed_km_per_s": 6.2, "lifetime_ps": 8.2, "percent_of_heat": 5.1}, {"branch": 2, "at": "q = (0, 1/5, 1/5)", "equivalent_wavevectors": 4, "frequency_cm-1": 38, "speed_km_per_s": 3.4, "lifetime_ps": 11, "percent_of_heat": 3.6}, {"branch": 1, "at": "q = (1/3, 1/5, −1/5)", "equivalent_wavevectors": 4, "frequency_cm-1": 41, "speed_km_per_s": 3.1, "lifetime_ps": 11, "percent_of_heat": 3.3}, {"branch": 3, "at": "q = (0, 0, 1/5)", "equivalent_wavevectors": 2, "frequency_cm-1": 44, "speed_km_per_s": 5.3, "lifetime_ps": 6.6, "percent_of_heat": 2.7}, {"branch": 2, "at": "q = (0, 0, 1/5)", "equivalent_wavevectors": 2, "frequency_cm-1": 34, "speed_km_per_s": 4.3, "lifetime_ps": 9.5, "percent_of_heat": 2.6}, {"branch": 1, "at": "q = (0, 1/5, 1/5)", "equivalent_wavevectors": 4, "frequency_cm-1": 35, "speed_km_per_s": 3.0, "lifetime_ps": 10, "percent_of_heat": 2.6}, {"branch": 1, "at": "q = (0, 1/5, 0)", "equivalent_wavevectors": 2, "frequency_cm-1": 28, "speed_km_per_s": 3.4, "lifetime_ps": 13, "percent_of_heat": 2.5}, {"branch": 2, "at": "q = (1/3, 0, −1/5)", "equivalent_wavevectors": 2, "frequency_cm-1": 35, "speed_km_per_s": 3.5, "lifetime_ps": 10, "percent_of_heat": 2.5}], "heat_capacity_weighted_anharmonic_linewidth_percent_of_frequency": 2.6, "cubic_forces_at_classical_thermal_displacements_percent_of_harmonic": 13, "four_phonon_percent_of_heat_carrying_phonons_scattering": 30, "tunnelling_percent_of_conductivity": 25}, "ground_state": {"method": "r²SCAN+U", "program": "dft", "energy_above_hull_meV_per_atom": 5, "magnetic_order": "antiferromagnetic"}, "notes_on_the_results": {"notes": ["The isotopes' scattering is by Tamura's formula, with each atom's density of modes from our own sum over 9,259 wavevectors, in place of phono3py's widths.", "The four-phonon rates are our own sum of the golden rule. Beside the quartic constants, their amplitude has the cubic ones in second order, which cancel much of the quartic term where stiff bonds swing.", "Resonances, which the three-phonon rates already count, are subtracted from the four-phonon ones, and a rate that then falls below zero is set to zero.", "The mean conductivity may not be converged, since in the relaxation-time approximation it changes by 12% between a coarser mesh of phonons and this one.", "The conductivity along a may not be converged, since the mesh of phonons has no more wavevectors along a than the coarser one that checks it.", "The value along b is rough, since in the relaxation-time approximation it changes by 25% between a coarser mesh of phonons and this one.", "The conductivity would be 41% higher without four-phonon scattering, and unchanged in the relaxation-time approximation.", "Our own correction for the longest sound waves, which phono3py's mesh samples poorly, gives 13% of the conductivity.", "The grains' walls are taken to scatter every phonon. The conductivity in grains includes 0.45 W/(m K) of tunnelling, which was calculated again with the walls' scattering added to the modes' widths. The values by axis within one grain include tunnelling.", "Tunnelling isn't calculated again for the mean values without four-phonon scattering and with one isotope of each element, but is held at 0.45 W/(m K).", "By the fitted force constants, the lowest optical mode at Γ is 75 cm⁻¹, with 90% of its kinetic energy on O (31% on O4 and 29% on O3) and 10% on P; and the lowest mode of the waves that double the cell, at the zone-boundary point q = (1, 0, 0), is 56 cm⁻¹, with 78% of its kinetic energy on O (30% on O3 and 21% on O4) and 15% on Mn. A mode can be low because its atoms are heavy, so these shares needn't show which atom is held most loosely.", "A separate calculation of its harmonic spectrum, by frozen waves, found no imaginary mode at its own wavevectors."]}, "run_times": {"this_property": ["Drawing of randomly displaced supercells: 5 s on 4 vCPUs (Intel Xeon).", "r²SCAN+U single point, 74 runs (spin-polarised): from 13 s (108 atoms, 4 k-points) to 77 s (180 atoms, 6 k-points) on 16 vCPUs, summing to 44 min.", "PBEsol+U single point, 2 runs (36 atoms, spin-polarised): 12 s (30 k-points) and 39 s (100 k-points) on 16 vCPUs (AMD EPYC).", "PBEsol+U relaxation (36 atoms, 30 k-points, spin-polarised, 7 steps): 25 s on 16 vCPUs (AMD EPYC).", "PBEsol+U single point with band energies, 2 runs (36 atoms, 100 k-points, spin-polarised): 44 s (bands at 70 k-points) and 52 s (bands at 35 k-points) on 16 vCPUs (AMD EPYC).", "PBEsol+U DFPT permittivity and Born charges with their ground state (36 atoms, 30 k-points, further k-points of its own for the field's response, spin-polarised): 99 s on 16 vCPUs (AMD EPYC).", "phono3py and our own script, phonon Boltzmann transport with three-phonon scattering and randomly sampled four-phonon processes, after a fit of force constants to given forces (36 atoms, 150 three-phonon q-points): 21 min on 16 vCPUs (AMD EPYC).", "Together these used 18 vCPU-hours."]}}